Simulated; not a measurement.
{"formula": "CoNi4Ru", "space_group": "C2/m", "property": "magnetic ground state among collinear orders", "method": {"name": "r²SCAN", "program": "dft", "known_error": "On metals of V to Ni other than oxides and halides in our tests, it told rightly whether a magnet has a net moment or is an antiferromagnet in 82 of 96, made strong magnets' net moments 14% too large on average, and gave moments to 13 of 22 that have no magnetic order. Its competing phases and elements may have used any of our builds. Put on one zero, their energies agreed within 0.13 meV per atom in nine of ten, but about one magnetic run in fifty ended in another state."}, "notes": ["The moments are spins alone, and a site's is that within a sphere whose radius is about 0.4 of its atom's shortest bond.", "A label such as Ni1 counts that element's sites, in the structure's order.", "Moments that are too large can reverse the polarisation's sign, as they do in iron.", "r²SCAN puts the magnetic metals Cr, Fe and Co too low in energy beside many of their compounds, so one that has been made can seem unstable, most of all where that element is among its competing phases.", "In our tests r²SCAN made most magnetic metals' net moments too large, a few by over half. A weak moment can be several times too large, and even a large one may not be real."], "caution": "Some of these results are doubtful; see the notes after them.", "structure": {"cell": {"a": 7.913, "b": 3.585, "c": 5.018, "beta": 108.52}, "sites": [["Co", "2a", 0, 0, 0], ["Ni", "4i", 0.3299, 0, 0.1608], ["Ni", "4i", 0.3353, 0, 0.673], ["Ru", "2c", 0, 0, 0.5]], "relaxed_in": "r²SCAN", "starting_structure": "a calculated one from the Alexandria database"}, "values": {"magnetic_order": "ferromagnetic", "kind_of_order_is_decided_in_this_method": true, "net_moment_μB_per_formula_unit": 6.45, "magnetisation_T": 1.11, "site_moments_μB": {"Co": 2.09, "Ni1": 0.85, "Ni2": 0.79, "Ru": 1.46}, "spin_polarisation_at_fermi_level_percent": -37, "list_of_orders": [{"order": "parallel spins", "energy_meV_per_magnetic_atom": 0}, {"order": "spins opposed in all of the Ni1–Ni1 pairs at 2.47 Å and none of the Ni1–Ru pairs at 2.54 Å (0.5 μB on Ni and 1.1 μB on Ru)", "energy_meV_per_magnetic_atom": 68}, {"order": "spins opposed in half of the Ni1–Ni1 pairs at 2.47 Å (0.4 μB on only half of the Ni and no moment on Ru)", "energy_meV_per_magnetic_atom": 78}]}, "ground_state": {"method": "r²SCAN", "program": "dft", "energy_above_hull_meV_per_atom": 65}, "notes_on_the_results": {"notes": ["By their coarse meshes of k-points, the list's energies can be several meV off.", "The polarisation is averaged over about 0.1 eV, and is negative since it favours the minority spin.", "This is the lowest state found from 25 collinear starts. The list's distances and energies, per Co or Ni or Ru atom, are from rougher runs with fewer k-points, on the structure relaxed from parallel spins. With the two compared states relaxed and with the full k-points, the best other state lies 64 meV per Co or Ni or Ru atom higher. The list leaves out further states, from +78 up.", "The ground state leaves out spin–orbit coupling, which is strong on Ru, and can change or remove the moments, and with them the order and any gap."]}}